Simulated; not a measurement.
{"formula": "MgSn(SO4)2", "space_group": "C2/m", "property": "phonon spectrum", "method": {"name": "harmonic phonons by finite displacements in r²SCAN", "program": "Our DFT code for the forces and phonopy 4.13 for the interpolation, with our own scripts for the force constants and sums", "known_error": "In our tests of r²SCAN, 11 of 136 crystals with a measured structure had an imaginary mode, and in 7 crystals whose lowest mode was at 20i to 73i cm⁻¹, VASP's lay within 9 cm⁻¹ of it."}, "notes": ["The force constants are from frozen waves at 6 distinct wavevectors, on a superlattice that is at least 9 Å across.", "The LO–TO splitting is from Born charges and ε∞ found by perturbation theory in our DFT code with r²SCAN.", "The optical frequencies at Γ are without the shift of the longitudinal modes.", "The zone's boundary is listed only where a wave doubles the cell.", "The dispersion's lines are in the reciprocal axes of the conventional cell, and run from Γ up to the wave that doubles the primitive cell. A point with * is interpolated, which is least sure for the lowest branches, and can make a real mode imaginary. At ζ = 0 the longitudinal modes have their shift for that direction. On a superlattice under 10 Å across, a low mode with * can be off by half or more, as one was in our test of HfVGe.", "A negative frequency is an imaginary one.", "Wavevectors q are in the reciprocal axes of the conventional cell.", "The values leave out spin–orbit coupling.", "The remaining notes are on the crystal's structure and ground state.", "The gap in r²SCAN is typically 20 to 30% too narrow, by our tests."], "caution": "Some of these results are doubtful; see the notes after them.", "structure": {"cell": {"a": 8.174, "b": 5.226, "c": 7.344, "beta": 92.96}, "sites": [["Mg", "2a", 0, 0, 0], ["Sn", "2c", 0, 0, 0.5], ["S", "4i", 0.3643, 0, 0.223], ["O", "4i", 0.2382, 0, 0.0764], ["O", "4i", 0.2991, 0, 0.4071], ["O", "8j", 0.0307, 0.2678, 0.7925]], "relaxed_in": "r²SCAN", "starting_structure": "a calculated one from the Alexandria database"}, "values": {"has_imaginary_modes": true, "most_imaginary_frequency_cm-1": -81, "most_imaginary_at": "q = (1/2, 1/2, 0)", "highest_frequency_cm-1": 1288, "optical_frequencies_at_gamma_cm-1": [-11, 4, 92, 104, 110, 126, 134, 153, 162, 165, 212, 271, 283, 311, 392, 431, 436, 457, 475, 584, 592, 596, 598, 649, 663, 999, 1005, 1034, 1035, 1055, 1096, 1207, 1258], "highest_longitudinal_frequency_at_gamma_cm-1": 1288, "frequencies_at_zone_boundary_cm-1": {"q = (1/2, 1/2, 0)": [-81, 27, 35, 74, 99, 101, 107, 118, 165, 178, 191, 201, 204, 224, 228, 283, 306, 374, 426, 429, 466, 494, 584, 596, 603, 606, 645, 661, 996, 999, 1052, 1069, 1071, 1142, 1224, 1252], "q = (1/2, 1/2, 1/2)": [-56, 44, 58, 66, 103, 105, 116, 139, 144, 166, 187, 200, 205, 216, 221, 285, 307, 376, 422, 436, 467, 491, 583, 596, 598, 610, 644, 664, 994, 999, 1053, 1075, 1078, 1125, 1225, 1248], "q = (1, 0, 0)": [-50, 8, 33, 85, 89, 97, 124, 132, 135, 160, 177, 193, 196, 209, 232, 285, 317, 356, 437, 437, 462, 475, 590, 591, 598, 600, 659, 667, 1002, 1007, 1042, 1043, 1082, 1105, 1254, 1256], "q = (1, 0, 1/2)": [-40, -30, 65, 91, 92, 101, 119, 130, 153, 157, 159, 176, 200, 222, 224, 283, 320, 360, 418, 446, 465, 489, 588, 589, 599, 601, 646, 676, 1000, 1008, 1029, 1057, 1091, 1096, 1238, 1261], "q = (0, 0, 1/2)": [-37, 18, 57, 63, 81, 99, 100, 101, 112, 135, 166, 187, 193, 198, 253, 287, 323, 429, 430, 444, 460, 473, 590, 590, 595, 598, 659, 676, 1001, 1005, 1022, 1048, 1075, 1095, 1255, 1272]}, "dispersion_cm-1": {"(ζ, 0, 0)": {"ζ = 0": [0, 0, 0, 4, 91, 92, 104, 116, 126, 144, 153, 162, 165, 212, 271, 283, 332, 406, 436, 454, 457, 475, 591, 592, 596, 598, 651, 663, 1002, 1005, 1034, 1035, 1096, 1108, 1254, 1258], "ζ = 1/2*": [-32, -25, 43, 51, 85, 94, 111, 116, 117, 162, 165, 181, 183, 208, 251, 285, 327, 373, 433, 454, 458, 475, 586, 589, 597, 606, 648, 673, 1001, 1007, 1036, 1041, 1090, 1111, 1243, 1264], "ζ = 1": [-50, 8, 33, 85, 89, 97, 124, 132, 135, 160, 177, 193, 196, 209, 232, 285, 317, 356, 437, 437, 462, 475, 590, 591, 598, 600, 659, 667, 1002, 1007, 1042, 1043, 1082, 1105, 1254, 1256]}, "(0, ζ, 0)": {"ζ = 0": [-11, 0, 0, 0, 58, 104, 106, 110, 126, 134, 153, 162, 184, 212, 271, 311, 357, 392, 431, 436, 461, 475, 584, 592, 596, 608, 649, 663, 999, 1005, 1034, 1055, 1096, 1169, 1207, 1258], "ζ = 1/2*": [-69, 19, 46, 73, 93, 99, 136, 138, 155, 161, 175, 202, 206, 220, 234, 290, 306, 370, 429, 429, 466, 494, 581, 590, 604, 610, 648, 658, 996, 997, 1054, 1070, 1080, 1143, 1225, 1244], "ζ = 7/12*": [-73, -20, 34, 73, 92, 95, 143, 147, 161, 164, 177, 200, 205, 220, 227, 289, 308, 366, 427, 428, 466, 494, 584, 587, 603, 612, 649, 660, 997, 998, 1053, 1073, 1077, 1132, 1231, 1245], "ζ = 1": [-50, 8, 33, 85, 89, 97, 124, 132, 135, 160, 177, 193, 196, 209, 232, 285, 317, 356, 437, 437, 462, 475, 590, 591, 598, 600, 659, 667, 1002, 1007, 1042, 1043, 1082, 1105, 1254, 1256]}, "(0, 0, ζ)": {"ζ = 0": [0, 0, 0, 4, 22, 92, 104, 126, 130, 153, 162, 165, 194, 212, 271, 283, 322, 425, 436, 437, 457, 475, 588, 592, 596, 598, 663, 672, 1001, 1005, 1034, 1035, 1075, 1096, 1258, 1269], "ζ = 1/4*": [-23, 17, 38, 45, 59, 83, 101, 120, 123, 149, 159, 176, 194, 207, 262, 285, 323, 427, 432, 442, 458, 474, 589, 591, 596, 598, 660, 674, 1001, 1005, 1025, 1044, 1075, 1095, 1256, 1271], "ζ = 1/2": [-37, 18, 57, 63, 81, 99, 100, 101, 112, 135, 166, 187, 193, 198, 253, 287, 323, 429, 430, 444, 460, 473, 590, 590, 595, 598, 659, 676, 1001, 1005, 1022, 1048, 1075, 1095, 1255, 1272]}}, "density_of_states": {"bin_width_cm-1": 100, "percent_of_modes": [12, 20, 9, 6, 11, 8, 9, 0, 0, 3, 11, 3, 6], "percent_imaginary": 3.0}, "mean_frequency_cm-1": null, "zero_point_energy_meV_per_atom": null, "vibrational_entropy_J_per_K_mol_atoms": null, "isochoric_heat_capacity_J_per_K_mol_atoms": null}, "ground_state": {"method": "r²SCAN", "program": "our DFT code", "energy_above_hull_meV_per_atom": 51, "magnetic_order": "none"}, "notes_on_the_results": {"notes": ["There are imaginary modes at 6 of the 6 wavevectors that were calculated. The lowest calculated mode is 81i cm⁻¹ at q = (1/2, 1/2, 0). It has 59% of its kinetic energy on Sn and 36% on O. Sn moves furthest. So the crystal would distort at 0 K, unless zero-point motion prevents it. Heat can make such a structure stable, which harmonic phonons can't show.", "The sums over the modes don't count as values, since they need every mode to be real. With every imaginary mode, which is 3.0% of all, taken as a real one of the same size, the sums over the zone give a mean frequency of 479 cm⁻¹, a zero-point energy of 89.0 meV per atom, and at 298 K an entropy of 20.8 and a heat capacity of 16.5 J/(K·mol of atoms). The lowest gap in the spectrum runs from 271 to 283 cm⁻¹."]}, "run_times": {"this_property": ["Our DFT code, r²SCAN single point, 101 runs: from 8 s (12 atoms, 72 k-points) to 30 s (24 atoms, 36 k-points) on 4 vCPUs (AMD EPYC), summing to 30 min.", "Our DFT code, r²SCAN DFPT permittivity and Born charges with their ground state (12 atoms, 63 k-points, further k-points of its own for the field's response): 10 s on 16 vCPUs (AMD EPYC).", "phonopy, phonon spectrum and thermal properties from given force constants (12 atoms): 5 s on 4 vCPUs (AMD EPYC).", "phonopy, phonon density of states from given force constants (12 atoms): 3 s on 4 vCPUs (AMD EPYC).", "phonopy, phonon dispersion from given force constants (12 atoms): 2 s on 4 vCPUs (AMD EPYC).", "Together these used 2.1 vCPU-hours."]}}